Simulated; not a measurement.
{"formula": "VRh6Ge", "space_group": "P4/mmm", "property": "orbital make-up of the electronic states", "method": {"name": "r²SCAN, with Löwdin's projections of the states", "program": "our DFT code", "known_error": "In our tests on 61 crystals, our DFT code and VASP agreed within 0.05 eV on a centre and 1 point on a share nine times in ten, but another choice of orbitals often changes a share by 10 to 60% of itself, and typically moves a centre by 0.1 eV, or by 0.3 for an early metal's d and 0.7 for a metal's p."}, "notes": ["Our DFT code projects the states on free atoms' orbitals, made orthogonal by Löwdin's method, and our own script averages over energy, so counts and shares are approximate.", "A shell's centre is the mean energy of the middle 80% of its filled states, over all its element's atoms, and its marks are the means around their 10% and 90% points. Its count includes its share of the bonds, so a formally empty shell has one too.", "Energies are from the Fermi level, and states are counted down to −12 eV, or −17 for V 3d, Ge 4s and Ge 4p. A shell may have gaps between its marks, so its centre is a mean and needn't be a level. Weight in a distant band can pull a mark far out, and the centre too.", "Densities of states are of both spins, and are converged to about 5%, except beside narrow peaks and in dips. Those at the Fermi level are averaged over about 0.1 eV, so beside a steep edge they take in its tail.", "The rest of the states lies in shells that aren't named, such as most elements' outer s, or in no orbital, as between the atoms. Most metals' empty p shells aren't projected on, so their neighbours' counts and shares take in part of that weight."], "values": {"filled_shells": {"V 3d": {"electrons_per_atom": 3.7, "centre_eV": -2.38, "lower_mark_eV": -5.0, "upper_mark_eV": -0.6}, "Rh 4d": {"electrons_per_atom": 8.2, "centre_eV": -3.0, "lower_mark_eV": -5.3, "upper_mark_eV": -0.8}, "Ge 4s": {"electrons_per_atom": 1.4, "centre_eV": -9.31, "lower_mark_eV": -10.8, "upper_mark_eV": -1.6}, "Ge 4p": {"electrons_per_atom": 2.7, "centre_eV": -4.72, "lower_mark_eV": -6.4, "upper_mark_eV": -1.7}}, "states_at_the_fermi_level_per_eV_per_atom": 0.62, "mean_states_per_eV_per_atom_in_ranges_from_the_fermi_level": {"−1.5 to 0 eV": 1.22, "−0.3 to 0 eV": 0.66, "0 to 0.3 eV": 0.64, "0 to 1.5 eV": 0.99}, "shares_at_the_fermi_level_percent": {"Rh 4d": 66, "V 3d": 16, "Ge 4p": 4, "Ge 4s": 1, "the rest": 14}, "states_at_the_fermi_level_per_eV_per_atom_of_its_element": {"V 3d": 0.79, "Rh 4d": 0.54, "Ge 4s": 0.04, "Ge 4p": 0.17}}, "structure": {"cell": {"a": 5.372, "c": 3.775}, "sites": [["V", "1a", 0, 0, 0], ["Rh", "2f", 0, 0.5, 0], ["Rh", "4k", 0.2455, 0.2455, 0.5], ["Ge", "1c", 0.5, 0.5, 0]], "relaxed_in": "r²SCAN", "starting_structure": "a calculated one from the Alexandria database"}, "ground_state": {"method": "r²SCAN", "program": "our DFT code", "energy_above_hull_meV_per_atom": 40, "magnetic_order": "none"}, "notes_on_the_results": {"notes": ["Within 1.5 eV of the Fermi level the density of states, per eV and atom and averaged over about 0.1 eV, is highest (1.87) at −1.10 eV. It stays above half of that from −2.38 to −0.43 eV, which reaches beyond those 1.5 eV. Within 1.5 eV of the Fermi level it is lowest (0.62) at +0.05 eV."]}, "run_times": {"this_property": ["Our DFT code, r²SCAN single point with density of states (8 atoms, 490 k-points, 2,448-point k-mesh for the density of states): 90 s on 4 vCPUs (Intel Xeon)."]}}